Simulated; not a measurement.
{"formula": "Rb2NiRhF6", "space_group": "I4/mmm", "property": "magnetic ground state among collinear orders", "method": {"name": "r²SCAN+U (U = 2.4 eV on Ni)", "program": "dft", "known_error": "On oxides and halides with a U in our tests, it told rightly whether a magnet has a net moment or is an antiferromagnet in 158 of 184, missed measured ordered moments by 0.3 μB on average, and gave an order to 10 of 11 that really have none. Its competing phases and elements may have used any of our builds. Put on one zero, their energies agreed within 0.13 meV per atom in nine of ten, but about one magnetic run in fifty ended in another state."}, "notes": ["The moments are spins alone, and a site's is that within a sphere whose radius is about 0.4 of its atom's shortest bond. That holds only a third to three quarters of a 4d or 5d ion's spin."], "caution": "Some of these results are doubtful; see the notes after them.", "values": {"magnetic_order": "antiferromagnetic", "kind_of_order_is_decided_in_this_method": true, "net_moment_μB_per_formula_unit": 0.0, "site_moments_μB": {"Ni": [1.71, -1.71], "Rh": [0.7, -0.7]}, "list_of_orders": [{"order": "the ground state's order (spins opposed in none of the Ni–Rh pairs at 4.07 Å and all at 4.23 Å)", "energy_meV_per_magnetic_atom": -63}, {"order": "Ni opposed to Rh (spins opposed in all of the Ni–Rh pairs at 4.07 Å and all at 4.23 Å)", "energy_meV_per_magnetic_atom": -56}, {"order": "spins opposed in none of the Ni–Rh pairs at 4.07 Å and half at 4.23 Å", "energy_meV_per_magnetic_atom": -36}, {"order": "spins opposed in half of the Ni–Rh pairs at 4.07 Å and half at 4.23 Å", "energy_meV_per_magnetic_atom": -32}, {"order": "parallel spins", "energy_meV_per_magnetic_atom": 0}]}, "structure": {"cell": {"a": 5.955, "c": 8.152}, "sites": [["Rb", "4d", 0, 0.5, 0.25], ["Ni", "2a", 0, 0, 0], ["Rh", "2b", 0, 0, 0.5], ["F", "4e", 0, 0, 0.2518], ["F", "8h", 0.2371, 0.2371, 0]], "relaxed_in": "r²SCAN+U (U = 2.4 eV on Ni)", "starting_structure": "a calculated one from the Alexandria database"}, "ground_state": {"method": "r²SCAN+U", "program": "dft", "energy_above_hull_meV_per_atom": 91}, "notes_on_the_results": {"notes": ["By their coarse meshes of k-points, the list's energies can be several meV off.", "Spins are parallel out to 4.08 Å, and opposed in all of the Ni–Rh pairs at 4.21 Å and in all of the Ni–Ni pairs at 5.86 Å. The spins form alternating (100) layers, 3.0 Å apart. The pairs that F bridges at over 140° are Ni–F–Rh at 4.08 Å (180°), all parallel; and Ni–F–Rh at 4.21 Å (180°), all opposed.", "This is the lowest state found from eight collinear starts. The list's distances and energies, per Ni or Rh atom, are from rougher runs with fewer k-points, on the structure relaxed from parallel spins. With the two compared states relaxed and with the full k-points, this state lies 64 meV per Ni or Rh atom below parallel spins. The list leaves out further states, from −28 up.", "The crystal has moments on Rh, which has no U, and in our tests on such compounds the gap in r²SCAN+U was typically a third of HSE06's.", "The ground state leaves out spin–orbit coupling, which is strong on Rh, and can change or remove the moments, and with them the order and any gap."]}}